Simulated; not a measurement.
{"formula": "V2MoSiO6", "space_group": "P1", "property": "effective masses", "method": {"name": "r²SCAN+U without spin–orbit coupling or phonons, as the bare bands' conductivity masses, averaged over each edge's carriers at 300 K", "program": "Our DFT code and BoltzTraP2 26.3.1"}, "notes": ["A carrier's mass is the harmonic mean over directions.", "The distance to the next band is the least at one k-point, among the states within 0.1 eV of the edge.", "A density-of-states mass is that of one band with both spins which would hold as many carriers.", "The moments are held in their order, which a real crystal may have lost at 300 K. Another order, even of nearly the same energy, can halve or double a heavy mass.", "These masses can depend strongly on the U, and with the same U two codes differed by a quarter in one of our tests. Real carriers in such a crystal may hop as small polarons, which are left out.", "Coordinates of k are in the reciprocal axes of the conventional cell.", "The remaining notes are on the crystal's structure and ground state.", "In r²SCAN+U, our DFT code puts Mo₂O₃, of which our lists have no measured sample, 0.2 eV per Mo below a mixture of Mo and MoO₂, with the metal at its fitted energy. VASP, whose U acts on other orbitals, puts it 0.1 eV above. So the energy of a reaction in which trivalent Mo changes its valence is unsure by a few tenths of an eV per Mo, which can bear on the energy above the hull.", "The gap in r²SCAN+U may be too narrow, but a U on Mo or W can also open a gap in a crystal that is really a metal.", "r²SCAN+U can choose the wrong magnetic order, or give one to a crystal that really has none."], "caution": "Some of these results are doubtful; see the notes after them.", "structure": {"cell": {"a": 4.942, "b": 4.96, "c": 5.446, "alpha": 90.57, "beta": 116.69, "gamma": 118.88}, "sites": [["V", "1a", 0, 0, 0], ["V", "1a", 0.0035, 0.5105, 0.5127], ["Mo", "1a", 0.3901, 0.6945, 0.0889], ["Si", "1a", 0.3893, 0.1927, 0.5858], ["O", "1a", 0.2149, 0.3947, 0.3304], ["O", "1a", 0.2258, 0.286, 0.7771], ["O", "1a", 0.4897, 0.9409, 0.7787], ["O", "1a", 0.5035, 0.1057, 0.3319], ["O", "1a", 0.8311, 0.5415, 0.7751], ["O", "1a", 0.9332, 0.8231, 0.3318]], "relaxed_in": "r²SCAN+U (U = 1 eV on V and 2.7 eV on Mo)", "starting_structure": "a calculated one from the Alexandria database"}, "values": {"electron_mass_mₑ": 5.4, "electron_masses_by_direction_mₑ": {"at 19° from [11−1]": 3.3, "at 15° from [1−10]": 4.8, "at 12° from the normal to the bc plane": 22}, "electron_density_of_states_mass_mₑ": 4.8, "effective_density_of_conduction_states_at_300_K_per_cm3": 2.7e+20, "conduction_bottom_at": "near k = (0.13, 0.52, −0.43)", "distance_to_the_next_conduction_band_of_its_spin_eV": 1.6, "distance_to_the_conduction_bottom_of_the_other_spin_eV": 1.25, "hole_mass_mₑ": 4.4, "hole_masses_by_direction_mₑ": {"at 9° from the normal to the ab plane": 2.8, "at 9° from a": 5.2, "at 20° from the normal to the ac plane": 7.5}, "hole_density_of_states_mass_mₑ": 3.0, "effective_density_of_valence_states_at_300_K_per_cm3": 1.3e+20, "valence_top_at": "zone-boundary point k = (0, 0, 0.5)", "distance_to_the_next_valence_band_of_its_spin_eV": 0.11, "distance_to_the_valence_top_of_the_other_spin_eV": 1.48}, "ground_state": {"method": "r²SCAN+U", "program": "our DFT code", "energy_above_hull_meV_per_atom": 107, "magnetic_order": "ferrimagnetic"}, "notes_on_the_results": {"notes": ["The gap of these bands, 0.61 eV, is well under HSE06's, 1.75, but HSE06 can overstate the gaps of such compounds, so either may be the nearer.", "The remaining notes are on the crystal's structure and ground state.", "The lowest calculated mixture of competing phases rests on the fitted energy of Mo, with which that metal's compounds are usually off by 0.1 eV for each of its atoms, and seldom by over 0.3. Alloys and other metal-rich compounds of Mo are left out in r²SCAN+U, and one of them might lower the mixture."], "on_the_method": {"known_error": "We have no test on magnets or on bands as narrow as its electrons' and holes', whose masses depend strongly on the functional and the U, and whose real carriers often hop as small polarons."}}, "run_times": {"this_property": ["Our DFT code, r²SCAN+U single point with band energies, 5 runs (10 atoms, 448 k-points, spin-polarised): from 24 s (bands at 1 k-point) to 42 s (bands at 290 k-points) on 16 vCPUs (AMD EPYC), summing to 2.8 min.", "BoltzTraP2, band interpolation and Boltzmann transport (10 atoms, 4 bands, 546 irreducible k-points): 8 s on 4 vCPUs (Intel Xeon).", "Together these used 45 vCPU-minutes."]}}